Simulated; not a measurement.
{"formula": "As2Te3", "space_group": "P2_1/m", "property": "lattice thermal conductivity", "of": {"temperature_K": 300}, "method": {"name": "harmonic phonons by finite displacements in r²SCAN+rVV10", "program": "Our DFT code for the forces and phonopy 4.13 for the interpolation, with our own scripts for the force constants and sums", "known_error": "In our tests of r²SCAN, 11 of 136 crystals with a measured structure had an imaginary mode, and in 7 crystals whose lowest mode was at 20i to 73i cm⁻¹, VASP's lay within 9 cm⁻¹ of it."}, "notes": ["The values leave out spin–orbit coupling.", "The remaining notes are on the crystal's structure and ground state.", "A real form can lie above another if it is made at high pressure or temperature. DFT can also misrank two forms, as r²SCAN puts rutile above anatase, and hcp Co above bcc.", "With spin–orbit coupling a gap in r²SCAN+rVV10 is usually too narrow, so it needn't be nearer the real one than the gap without."], "caution": "Some of these results are doubtful; see the notes after them.", "structure": {"cell": {"a": 7.008, "b": 16.234, "c": 10.328, "beta": 103.06}, "sites": [["As", "2e", 0.386, 0.25, 0.2093], ["As", "2e", 0.6016, 0.25, 0.8171], ["As", "4f", 0.1007, 0.1293, 0.821], ["As", "4f", 0.1053, 0.6209, 0.8076], ["As", "4f", 0.4005, 0.5091, 0.177], ["Te", "2a", 0, 0, 0], ["Te", "2e", 0.208, 0.25, 0.6577], ["Te", "2e", 0.7707, 0.25, 0.3475], ["Te", "2e", 0.9923, 0.25, 0.9927], ["Te", "4f", 0.2181, 0.0007, 0.6581], ["Te", "4f", 0.2716, 0.1243, 0.3479], ["Te", "4f", 0.2895, 0.6249, 0.342], ["Te", "4f", 0.4941, 0.1256, 0.993]], "relaxed_in": "r²SCAN+rVV10", "starting_structure": "a calculated one from the Materials Project"}, "values": {"conductivity_W_per_m_K": null}, "ground_state": {"method": "r²SCAN+rVV10", "program": "our DFT code", "energy_above_hull_meV_per_atom": 16, "magnetic_order": "none"}, "notes_on_the_results": {"notes": ["No conductivity was calculated, since the Boltzmann equation needs every phonon to be real.", "There are imaginary modes at 8 of the 8 wavevectors that were calculated. The lowest calculated mode is 63i cm⁻¹ at Γ. It has 82% of its kinetic energy on As and 18% on Te. As moves furthest. So the crystal would distort at 0 K, unless zero-point motion prevents it. Heat can make such a structure stable, which harmonic phonons can't show.", "The remaining notes are on the crystal's structure and ground state.", "The crystal lies 16 meV per atom above another structure of this formula, a measured one (COD 9017478) in space group C2/m, whose strongest bonds, judged by their lengths, form chains.", "The ground state's band edges weren't searched for again with spin–orbit coupling, so its gap with that may be too wide.", "In r²SCAN+rVV10, a gap as narrow as this crystal's is often half the real one, or less."]}, "run_times": {"this_property": ["Our DFT code, r²SCAN+rVV10 single point, 291 runs: from 54 s (40 atoms, 48 k-points) to 6.6 min (80 atoms, 24 k-points) on 16 vCPUs, summing to 14 h.", "Our DFT code, r²SCAN DFPT permittivity and Born charges with their ground state (40 atoms, 40 k-points, 126-point k-mesh for the density and further k-points of its own for the field's response): 29 min on 32 vCPUs (Intel Xeon).", "phonopy, phonon spectrum and thermal properties from given force constants (40 atoms): 12 s on 4 vCPUs (AMD EPYC).", "phonopy, phonon density of states from given force constants (40 atoms): 4 s on 4 vCPUs (AMD EPYC).", "Together these used 243 vCPU-hours."]}}